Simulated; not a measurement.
{"formula": "LiLaSnTe3", "space_group": "P2_1/m", "property": "electric field gradients and quadrupole couplings", "method": {"name": "r²SCAN+rVV10", "program": "dft", "known_error": "In our tests on 74 crystals, 83 quadrupole couplings of various elements lay typically 10% from the measured ones, and within 25% four times in five, though small ones can be far off."}, "notes": ["The gradients are for atoms at rest. Vzz is the tensor's principal value of largest size. A coupling is the size of eQVzz/h, for the isotope's tabulated quadrupole moment Q (Stone, IAEA, INDC(NDS)-0833, 2021). A site's number counts its element's sites in the structure's order.", "Spin–orbit coupling is left out, which can move the gradients at and beside Sn and Te. In our tests it moved some heavy elements' by next to nothing, and Bi's in Bi₂Se₃ by over half.", "The remaining notes are on the crystal's structure and ground state.", "Without spin–orbit coupling, a narrow gap in r²SCAN+rVV10 of a compound of Sb, Te, Hg or Tl can be too wide as well as too narrow."], "caution": "Some of these results are doubtful; see the notes after them.", "values": {"sites": {"Li": {"Vzz_1e21_V_per_m2": 0.036, "asymmetry": 0.87, "isotope": "7Li", "quadrupole_coupling_size_MHz": 0.035, "highest_NQR_line_MHz": 0.02}, "La": {"Vzz_1e21_V_per_m2": 5.56, "asymmetry": 0.59, "Vzz_axis": "at 47° to its shortest bond (to Te)", "isotope": "139La", "quadrupole_coupling_size_MHz": 27.7, "highest_NQR_line_MHz": 5.73}, "Sn": {"Vzz_1e21_V_per_m2": -5.41, "asymmetry": 0.46}, "Te1": {"Vzz_1e21_V_per_m2": -13.2, "asymmetry": 0.49}, "Te2": {"Vzz_1e21_V_per_m2": 3.61, "asymmetry": 0.29}, "Te3": {"Vzz_1e21_V_per_m2": 9.03, "asymmetry": 0.45}}}, "structure": {"cell": {"a": 9.211, "b": 4.363, "c": 9.727, "beta": 103.46}, "sites": [["Li", "2e", 0.0915, 0.25, 0.0915], ["La", "2e", 0.1809, 0.25, 0.733], ["Sn", "2e", 0.6649, 0.25, 0.6541], ["Te", "2e", 0.0939, 0.25, 0.3779], ["Te", "2e", 0.5783, 0.25, 0.3323], ["Te", "2e", 0.7804, 0.25, 0.0085]], "relaxed_in": "r²SCAN+rVV10", "starting_structure": "a calculated one from the Alexandria database"}, "ground_state": {"method": "r²SCAN+rVV10", "program": "dft", "energy_above_hull_meV_per_atom": 64, "magnetic_order": "none"}, "notes_on_the_results": {"notes": ["Where the asymmetry is near 1, Vzz's sign and axis say little."]}, "run_times": {"this_property": ["r²SCAN+rVV10 single point with electric field gradients (12 atoms, 100 k-points): 9 s on 16 vCPUs (AMD EPYC)."]}}